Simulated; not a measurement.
{"formula": "Zr4PdAu", "space_group": "Cmmm", "property": "plasma frequency and Fermi velocity", "method": {"name": "r²SCAN", "program": "The DFT code and BoltzTraP2 26.3.1", "known_error": "In our tests on 28 metals, its plasma frequencies missed the measured ones by 13% in the median and were mostly too high, most of all in the magnets Fe and FeSn, at 1.7 and 2.6 times the measured."}, "notes": ["BoltzTraP2 interpolated the bands from 268 irreducible k-points. The sums over the Fermi surface are at 300 K, without spin–orbit coupling. The plasma frequency is Drude's, unscreened. All electrons are taken to have one mean free path λ, which isn't calculated. Correlations that make electrons heavier are left out."], "structure": {"cell": {"a": 4.608, "b": 11.658, "c": 4.605}, "sites": [["Zr", "4i", 0, 0.341, 0], ["Zr", "4j", 0, 0.1585, 0.5], ["Pd", "2a", 0, 0, 0], ["Au", "2c", 0.5, 0, 0.5]], "relaxed_in": "r²SCAN", "starting_structure": "a calculated one from the Open Quantum Materials Database"}, "values": {"plasma_frequency_eV": 3.68, "rms_fermi_velocity_1e5_m_per_s": 4.41, "resistivity_times_mean_free_path_1e-16_ohm_m2": 19.5, "lowest_plasma_frequency_eV": 3.42, "highest_plasma_frequency_eV": 3.81, "resistivity_times_mean_free_path_along_best_axis_1e-16_ohm_m2": 18.0, "resistivity_times_mean_free_path_along_worst_axis_1e-16_ohm_m2": 22.1}, "ground_state": {"method": "r²SCAN", "program": "dft", "energy_above_hull_meV_per_atom": 10, "magnetic_order": "none"}, "notes_on_the_results": {"notes": ["The plasma frequency is 3.81 eV along b, 3.81 along a and 3.42 along c, with a root mean square of 3.68. On their own k-mesh, these sums have 0.55 states per eV and atom at the Fermi level.", "The resistivity times λ is 18.0 × 10⁻¹⁶ Ω m² along b, 18.7 along a and 22.1 along c, with a harmonic mean of 19.5.", "The remaining notes are on the crystal's structure and ground state.", "Another structure of this formula, one from OQMD in space group P4/mmm, lies 5 meV per atom below the crystal."]}, "run_times": {"this_property": ["r²SCAN single point with band energies (6 atoms, 420 k-points, bands at 112 k-points): 17 s on 4 vCPUs (AMD EPYC).", "r²SCAN single point with band energies, 2 runs (6 atoms, 420 k-points): 6 s (bands at 268 k-points) and 11 s (bands at 320 k-points) on 16 vCPUs (AMD EPYC).", "BoltzTraP2, band interpolation and Boltzmann transport, 2 runs (6 atoms, 6 bands): 5 s (112 irreducible k-points) and 6 s (268 irreducible k-points) on 4 vCPUs (AMD EPYC).", "Together these used 6.4 vCPU-minutes."]}}